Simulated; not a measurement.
{"material": "amorphous SiO₂/largely crystalline HfO₂ with an oxide layer of Sr", "family": "dipole layers between amorphous silica and largely crystalline hafnia", "design": {"dopant": "Sr", "codopant": null, "share": 50}, "added_cations_1e14_per_cm2": {"Sr": 7.26}, "method": "Learned potentials made this structure. NEP89 quenched the two films, and PET-MAD relaxed them, and then, with every mass set to 25 u, melted the middle of the stack at 5000 K, held it at 3200 K for 4.5 ps, cooled it to 1400 K in 9 ps and then to 100 K, and relaxed it. r²SCAN at 500 eV (PAW, Γ point, dipole correction) then relaxed it for up to 12 steps, towards 0.12 eV/Å. Atoms tagged 0 stayed where the potentials put them, and those tagged 2 moved as one body. The undoped stacks' and crystalline oxides' values were calculated beforehand in the DFT code, with the same PAW files. A threshold shift is the vacuum step of a blank, which is the same stack with a layer of HfO₂, less this stack's.", "check_against_measurements": "This method missed its check: for six elements, differences between mean shifts were 0.32 V off, where 0.25 was allowed and predicting no change gives 0.44. That supports a large change's direction, and not its size. The other quantities are unchecked. Measured with Sr alone, in other stacks: the most negative of five caps of unknown dose (Kirsch et al., Applied Physics Letters, 2008), whose shifts were 0.25 to 0.6 V in size (Sivasubramani et al., VLSI Symposium 2007).", "limits": "There is no silicon channel, gate metal or fixed charge, and the layer was put at the interface by hand. The potentials have no explicit long-range electrostatics. PET-MAD's energies favour large dipoles more than r²SCAN's do, so it probably exaggerates differences between layers. The slab's free faces can set its gap. The melt's height is fixed by an assumed volume for each oxide, which the added thickness mostly repeats.", "note": "This is one small glass. Its step scatters from glass to glass by 0.6 to 1.2 V, depending on the layer, so only the mean of many is a prediction. A state's shares are as the DFT code divides it among the atoms, and another division would give other shares.", "zero_of_the_shifts": "The blank only adds HfO₂ to HfO₂, which should shift nothing, yet its vacuum step lies 0.26 ± 0.05 V from that of the stack with no layer, for an unknown cause. So the zero of these shifts is unsure by about that much, and those from the blank were mostly more negative than the measured ones.", "threshold_shift_of_all_cells_V": {"mean": -1.185, "standard_error": 0.085, "cells": 127, "mean_from_the_stack_with_no_layer": -0.909}, "r2SCAN": {"vacuum_step_hafnia_less_silica_eV": 0.742, "slab_gap_eV": 3.022, "highest_filled_state_shares": {"O": 0.95, "Si": 0.0, "Hf": 0.05, "Sr": 0.0}, "lowest_empty_state_shares": {"O": 0.65, "Si": 0.17, "Hf": 0.0, "Sr": 0.18}, "threshold_shift_V": -2.111, "largest_force_left_eV_per_angstrom": 0.095, "dopants": {"Sr": {"effective_coordination_number": 4.58, "oxygen_bond_angstrom": 2.491, "share_of_its_oxygens_on_Si": 0.7, "share_of_its_oxygens_on_Hf": 0.43}}, "Si_O_Si_bridges": 41, "oxygens_on_one_Si": 14, "O_O_bonds": 0}, "structure_from_the_learned_potentials": {"cell_angstrom": [10.5, 10.5, 29.0], "elements": "O O Si O O O O Si Si O O Si O O O Si O O Si Si Si O O Si O O O Si O O Si Si O O O O O Si Si O O O Si Si O O Si O O Si O O O O O O O O O Si O Si Si O O O O Si Si O O Si Hf O O O Hf Hf O O O Hf O Hf O Hf Hf O O Hf Hf O O O O Hf O O O O Hf Hf O Hf Hf O O O O O O O O O Hf Hf Hf Hf O O O O O Hf O O Hf O O O O Hf O O O Hf Hf O O O Hf O O O O Sr Sr O O Sr O O Sr O O Sr Sr Sr Sr O", "tags": "1000101110101100011011011111001100111011010100010001010111100101000010001122121211112122222221222112121221121122111212221221111111121222112212211111111111111111", "positions_angstrom": [[9.507, 2.935, 10.23], [0.514, 7.755, 8.037], [7.578, 5.099, 6.076], [5.448, 2.96, 7.43], [10.356, 0.266, 11.067], [6.96, 9.418, 5.859], [7.098, 2.493, 16.371], [9.991, 4.397, 10.824], [3.276, 0.108, 9.549], [1.35, 4.02, 5.491], [1.06, 4.169, 11.443], [0.034, 3.964, 6.476], [1.303, 2.032, 9.928], [1.297, 1.757, 12.556], [3.249, 5.728, 5.722], [6.077, 6.374, 8.33], [7.47, 6.648, 5.502], [9.564, 6.302, 13.891], [10.211, 1.48, 9.951], [3.808, 7.034, 6.486], [4.97, 2.852, 10.998], [9.002, 4.588, 12.065], [5.039, 7.69, 5.657], [7.076, 9.562, 14.76], [9.915, 5.742, 9.89], [7.081, 9.737, 10.71], [5.733, 1.491, 10.609], [5.602, 4.71, 13.271], [6.71, 7.757, 7.763], [0.316, 5.029, 7.667], [6.171, 0.076, 9.751], [1.202, 0.198, 12.028], [4.504, 6.445, 7.86], [2.979, 3.756, 7.563], [1.384, 9.231, 15.955], [2.578, 10.487, 11.071], [4.26, 5.542, 13.063], [4.164, 3.02, 8.387], [8.553, 5.133, 13.531], [6.981, 5.638, 13.232], [4.05, 3.232, 5.239], [1.932, 6.206, 9.457], [5.555, 2.891, 5.824], [1.818, 2.717, 11.351], [9.461, 0.794, 8.67], [3.743, 1.508, 8.795], [9.966, 0.881, 7.14], [4.68, 9.823, 9.794], [0.534, 10.145, 6.828], [2.902, 4.169, 5.972], [2.411, 9.718, 8.567], [6.151, 6.405, 9.926], [6.595, 4.036, 5.312], [5.836, 3.617, 12.08], [0.008, 2.388, 6.864], [6.515, 9.051, 16.237], [3.021, 8.025, 14.166], [3.425, 2.719, 11.548], [1.158, 9.67, 13.247], [0.559, 6.25, 8.678], [9.084, 4.483, 5.91], [2.242, 9.395, 14.582], [1.488, 8.949, 7.481], [4.655, 3.826, 9.711], [8.576, 0.774, 6.33], [6.12, 1.372, 5.648], [6.996, 5.216, 7.611], [7.029, 0.372, 6.585], [7.04, 3.936, 15.65], [2.605, 8.134, 6.596], [6.599, 0.377, 8.209], [6.583, 7.89, 6.138], [1.645, 2.156, 18.546], [2.886, 9.172, 19.986], [6.453, 5.641, 23.753], [1.534, 0.393, 21.947], [4.284, 3.937, 19.634], [2.645, 9.14, 22.229], [0.202, 2.12, 19.973], [9.311, 3.891, 21.748], [8.225, 0.412, 18.054], [1.646, 5.586, 18.065], [5.7, 3.892, 18.147], [9.639, 3.919, 19.639], [4.011, 2.143, 23.717], [1.675, 9.167, 18.196], [0.058, 0.39, 23.334], [4.064, 0.394, 21.753], [9.259, 2.142, 23.708], [2.648, 2.143, 22.238], [7.895, 5.64, 22.225], [9.258, 5.646, 23.704], [6.454, 9.136, 23.753], [2.899, 2.118, 20.131], [1.202, 2.141, 23.761], [5.31, 0.387, 23.338], [4.061, 3.89, 21.754], [0.229, 9.21, 19.716], [0.462, 7.481, 17.988], [6.78, 3.888, 21.946], [4.256, 7.367, 19.579], [5.308, 7.388, 23.331], [8.684, 9.666, 14.906], [5.309, 3.889, 23.339], [7.897, 2.14, 22.231], [8.196, 5.71, 20.097], [2.916, 5.658, 19.996], [1.531, 3.891, 21.948], [5.711, 7.313, 18.054], [5.417, 9.141, 19.762], [9.308, 7.39, 21.742], [6.781, 0.389, 21.944], [0.454, 3.733, 18.006], [8.256, 7.441, 18.063], [6.899, 2.208, 18.526], [0.056, 3.891, 23.337], [6.86, 9.144, 18.314], [2.645, 5.642, 22.231], [1.201, 5.643, 23.755], [9.313, 0.394, 21.746], [6.974, 5.411, 16.314], [4.059, 7.388, 21.747], [6.454, 2.137, 23.757], [4.303, 0.395, 19.615], [8.171, 2.082, 20.113], [0.421, 0.558, 17.922], [9.56, 0.389, 19.611], [2.994, 0.508, 18.015], [2.958, 3.794, 18.088], [8.365, 3.926, 14.618], [3.008, 7.461, 17.97], [0.056, 7.39, 23.329], [8.167, 9.168, 20.039], [1.528, 7.391, 21.937], [4.011, 9.138, 23.704], [7.895, 9.139, 22.223], [6.918, 5.618, 18.461], [6.52, 8.446, 13.673], [6.779, 7.39, 21.936], [1.203, 9.137, 23.753], [9.603, 7.423, 19.592], [9.26, 9.141, 23.699], [4.009, 5.643, 23.709], [0.2, 5.655, 19.651], [1.504, 5.708, 16.125], [4.89, 10.024, 12.721], [7.669, 7.63, 11.583], [6.327, 0.448, 14.369], [5.716, 0.497, 18.061], [3.867, 6.175, 10.562], [5.658, 3.886, 14.687], [5.444, 5.654, 19.906], [4.75, 1.339, 15.961], [3.288, 0.12, 14.504], [5.4, 2.15, 19.934], [9.7, 7.644, 15.944], [1.775, 5.948, 13.922], [9.291, 1.186, 16.007], [5.027, 7.192, 15.671], [8.219, 3.9, 18.272]]}, "structure_after_r2SCAN": {"cell_angstrom": [10.5, 10.5, 29.0], "elements": "O O Si O O O O Si Si O O Si O O O Si O O Si Si Si O O Si O O O Si O O Si Si O O O O O Si Si O O O Si Si O O Si O O Si O O O O O O O O O Si O Si Si O O O O Si Si O O Si Hf O O O Hf Hf O O O Hf O Hf O Hf Hf O O Hf Hf O O O O Hf O O O O Hf Hf O Hf Hf O O O O O O O O O Hf Hf Hf Hf O O O O O Hf O O Hf O O O O Hf O O O Hf Hf O O O Hf O O O O Sr Sr O O Sr O O Sr O O Sr Sr Sr Sr O", "tags": "1000101110101100011011011111001100111011010100010001010111100101000010001122121211112122222221222112121221121122111212221221111111121222112212211111111111111111", "positions_angstrom": [[9.498, 2.999, 10.146], [0.514, 7.755, 8.037], [7.578, 5.099, 6.076], [5.448, 2.96, 7.43], [10.328, 0.336, 11.038], [6.96, 9.418, 5.859], [7.081, 2.881, 16.221], [9.988, 4.442, 10.79], [3.27, 0.125, 9.546], [1.35, 4.02, 5.491], [1.064, 4.237, 11.356], [0.034, 3.964, 6.476], [1.293, 2.082, 9.877], [1.252, 1.854, 12.494], [3.249, 5.728, 5.722], [6.077, 6.374, 8.33], [7.47, 6.648, 5.502], [9.491, 6.651, 13.53], [10.201, 1.541, 9.923], [3.808, 7.034, 6.486], [4.962, 2.938, 10.988], [9.041, 4.567, 12.057], [5.039, 7.69, 5.657], [7.093, 9.909, 14.597], [9.912, 5.794, 9.867], [7.117, 9.869, 10.709], [5.727, 1.588, 10.558], [5.6, 4.943, 13.143], [6.71, 7.757, 7.763], [0.316, 5.029, 7.667], [6.168, 0.158, 9.76], [1.174, 0.294, 11.987], [4.504, 6.445, 7.86], [2.979, 3.756, 7.563], [1.444, 9.603, 15.82], [2.545, 10.551, 11.035], [4.256, 5.757, 12.876], [4.164, 3.02, 8.387], [8.55, 5.379, 13.378], [6.987, 5.832, 12.992], [4.05, 3.232, 5.239], [1.952, 6.21, 9.408], [5.555, 2.891, 5.824], [1.813, 2.791, 11.294], [9.461, 0.794, 8.67], [3.743, 1.508, 8.795], [9.966, 0.881, 7.14], [4.686, 9.872, 9.83], [0.534, 10.145, 6.828], [2.902, 4.169, 5.972], [2.411, 9.718, 8.567], [6.17, 6.423, 9.913], [6.595, 4.036, 5.312], [5.8, 3.729, 12.061], [0.008, 2.388, 6.864], [6.41, 9.609, 16.072], [3.132, 8.336, 14.047], [3.413, 2.764, 11.511], [1.129, 9.746, 13.175], [0.559, 6.25, 8.678], [9.084, 4.483, 5.91], [2.294, 9.676, 14.461], [1.488, 8.949, 7.481], [4.63, 3.877, 9.678], [8.576, 0.774, 6.33], [6.12, 1.372, 5.648], [6.996, 5.216, 7.611], [7.029, 0.372, 6.585], [7.035, 4.364, 15.584], [2.605, 8.134, 6.596], [6.599, 0.377, 8.209], [6.583, 7.89, 6.138], [1.664, 2.667, 18.304], [2.907, 9.679, 19.757], [6.467, 6.166, 23.532], [1.548, 0.918, 21.726], [4.286, 4.446, 19.41], [2.659, 9.664, 22.007], [0.236, 2.625, 19.736], [9.325, 4.416, 21.527], [8.238, 0.904, 17.864], [1.632, 6.093, 17.891], [5.715, 4.401, 17.928], [9.647, 4.41, 19.418], [4.025, 2.668, 23.496], [1.698, 9.665, 18.005], [0.073, 0.914, 23.113], [4.078, 0.918, 21.532], [9.274, 2.667, 23.487], [2.662, 2.667, 22.016], [7.909, 6.165, 22.004], [9.272, 6.17, 23.483], [6.468, 9.66, 23.532], [2.914, 2.645, 19.885], [1.216, 2.666, 23.54], [5.324, 0.912, 23.116], [4.076, 4.414, 21.532], [0.247, 9.731, 19.513], [0.49, 7.978, 17.825], [6.794, 4.413, 21.725], [4.272, 7.874, 19.378], [5.322, 7.912, 23.11], [8.694, 9.988, 14.781], [5.323, 4.413, 23.117], [7.911, 2.664, 22.009], [8.221, 6.22, 19.875], [2.921, 6.177, 19.762], [1.545, 4.415, 21.726], [5.751, 7.817, 17.89], [5.432, 9.65, 19.575], [9.323, 7.914, 21.52], [6.795, 0.914, 21.722], [0.462, 4.248, 17.789], [8.285, 7.94, 17.835], [6.9, 2.705, 18.357], [0.07, 4.415, 23.115], [6.875, 9.652, 18.151], [2.659, 6.167, 22.01], [1.215, 6.168, 23.534], [9.327, 0.919, 21.525], [6.982, 5.888, 16.126], [4.073, 7.913, 21.526], [6.468, 2.662, 23.536], [4.308, 0.909, 19.413], [8.211, 2.616, 19.893], [0.44, 1.058, 17.682], [9.591, 0.903, 19.402], [3.022, 1.007, 17.782], [2.967, 4.329, 17.842], [8.393, 4.312, 14.587], [3.053, 7.951, 17.732], [0.07, 7.915, 23.107], [8.19, 9.668, 19.822], [1.542, 7.916, 21.715], [4.025, 9.663, 23.482], [7.909, 9.664, 22.002], [6.937, 6.124, 18.286], [6.555, 8.674, 13.628], [6.793, 7.914, 21.714], [1.217, 9.662, 23.532], [9.616, 7.939, 19.39], [9.274, 9.666, 23.477], [4.023, 6.168, 23.487], [0.212, 6.152, 19.449], [1.341, 6.235, 15.925], [4.868, 10.116, 12.621], [7.792, 7.856, 11.652], [6.372, 0.756, 14.042], [5.738, 0.996, 17.907], [3.894, 6.324, 10.51], [5.655, 4.264, 14.618], [5.457, 6.151, 19.709], [4.841, 1.601, 15.746], [3.273, 0.436, 14.272], [5.412, 2.674, 19.742], [9.756, 7.929, 15.754], [1.813, 6.292, 13.77], [9.277, 1.58, 15.81], [5.042, 7.592, 15.601], [8.233, 4.407, 18.026]]}, "run_times": ["melt and quench of 2 cells with the learned potential PET-MAD, 64 runs (160 atoms): 2,060 to 5,392 s each on 4 vCPUs (AMD EPYC, Intel Xeon).", "r²SCAN relaxation, 127 runs (160 atoms): 83 to 706 s each on 16 vCPUs (AMD EPYC, Intel Xeon).", "HSE06 single point, 4 runs (160 atoms): 406 to 810 s each on 16 vCPUs (AMD EPYC, Intel Xeon)."]}